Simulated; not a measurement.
{"formula": "Sc6Ni5Ir", "space_group": "Cmmm", "property": "orbital make-up of the electronic states", "method": {"name": "r²SCAN, with Löwdin's projections of the states", "program": "our DFT code", "known_error": "In our tests on 61 crystals, our DFT code and VASP agreed within 0.05 eV on a centre and 1 point on a share nine times in ten, but another choice of orbitals often changes a share by 10 to 60% of itself, and typically moves a centre by 0.1 eV, or by 0.3 for an early metal's d and 0.7 for a metal's p."}, "notes": ["Our DFT code projects the states on free atoms' orbitals, made orthogonal by Löwdin's method, and our own script averages over energy, so counts and shares are approximate.", "A shell's centre is the mean energy of the middle 80% of its filled states, over all its element's atoms, and its marks are the means around their 10% and 90% points. Its count includes its share of the bonds, so a formally empty shell has one too.", "Energies are from the Fermi level, and states are counted down to −12 eV, or −17 for Sc 3d. A shell may have gaps between its marks, so its centre is a mean and needn't be a level. Weight in a distant band can pull a mark far out, and the centre too.", "Densities of states are of both spins, and are converged to about 5%, except beside narrow peaks and in dips. Those at the Fermi level are averaged over about 0.1 eV, so beside a steep edge they take in its tail.", "The rest of the states lies in shells that aren't named, such as most elements' outer s, or in no orbital, as between the atoms. Most metals' empty p shells aren't projected on, so their neighbours' counts and shares take in part of that weight.", "The d shell of Sc is wide enough to take in part of the neighbours' states, so its weight in the filled states and at the Fermi level can be too high.", "These states are calculated without spin–orbit coupling, which would split Ir 5d."], "values": {"filled_shells": {"Sc 3d": {"electrons_per_atom": 1.9, "centre_eV": -2.35, "lower_mark_eV": -4.0, "upper_mark_eV": -0.5}, "Ni 3d": {"electrons_per_atom": 8.9, "centre_eV": -2.06, "lower_mark_eV": -2.9, "upper_mark_eV": -1.2}, "Ir 5d": {"electrons_per_atom": 8.1, "centre_eV": -3.18, "lower_mark_eV": -4.1, "upper_mark_eV": -1.8}}, "states_at_the_fermi_level_per_eV_per_atom": 0.63, "mean_states_per_eV_per_atom_in_ranges_from_the_fermi_level": {"−1.5 to 0 eV": 0.6, "−0.3 to 0 eV": 0.64, "0 to 0.3 eV": 0.64, "0 to 1.5 eV": 0.85}, "shares_at_the_fermi_level_percent": {"Sc 3d": 38, "Ni 3d": 33, "Ir 5d": 4, "the rest": 25}, "states_at_the_fermi_level_per_eV_per_atom_of_its_element": {"Sc 3d": 0.48, "Ni 3d": 0.5, "Ir 5d": 0.34}}, "structure": {"cell": {"a": 4.475, "b": 13.419, "c": 6.31}, "sites": [["Sc", "4k", 0, 0, 0.2476], ["Sc", "8n", 0, 0.3323, 0.2488], ["Ni", "2b", 0.5, 0, 0], ["Ni", "4i", 0, 0.1656, 0], ["Ni", "4j", 0, 0.1662, 0.5], ["Ir", "2c", 0.5, 0, 0.5]], "relaxed_in": "r²SCAN", "starting_structure": "a calculated one from the Alexandria database"}, "ground_state": {"method": "r²SCAN", "program": "our DFT code", "energy_above_hull_meV_per_atom": 5, "magnetic_order": "none"}, "notes_on_the_results": {"notes": ["Within 1.5 eV of the Fermi level the density of states, per eV and atom and averaged over about 0.1 eV, is highest (1.47) at +1.25 eV. It stays above half of that from +0.48 to +1.38 eV. Within 1.5 eV of the Fermi level it is lowest (0.42) at −0.90 eV."]}, "run_times": {"this_property": ["Our DFT code, r²SCAN single point with density of states (12 atoms, 486 k-points, 2,816-point k-mesh for the density of states): 56 s on 16 vCPUs (AMD EPYC)."]}}